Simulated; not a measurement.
{"formula": "Y2Mo2O7", "space_group": "I4_1/a", "property": "pair of antisites", "of": {"defect": "Mo and Y on each other's sites", "charge": 0}, "method": {"name": "r²SCAN+U (U = 2.7 eV on Mo) supercell, relaxed in a fixed cell", "program": "dft", "known_error": "It wasn't checked against measurement; in seven tests a larger cell changed it by up to 0.34 eV, and may change it by more where the two atoms aren't neighbours or leave their sites."}, "notes": ["Two nearby atoms of unlike elements, from among Mo and Y, were exchanged in a ferromagnetic supercell of 88 atoms that repeats every 10.3 Å, and all atoms were relaxed in the fixed cell.", "Only the neutral defect was calculated, though in a crystal with a gap a charged one may cost less.", "The remaining notes are on the crystal's structure and ground state.", "The gap in r²SCAN+U may be too narrow, but a U on Mo or W can also open a gap in a crystal that is really a metal.", "r²SCAN+U can choose the wrong magnetic order, or give one to a crystal that really has none.", "With a U, an order of the d orbitals can distort a crystal far more than it really does."], "caution": "Some of these results are doubtful; see the notes after them.", "values": {"energy_to_exchange_two_nearby_atoms_eV": 2.08}, "structure": {"origin_choice": 2, "cell": {"a": 7.288, "c": 10.278}, "sites": [["Y", "8c", 0, 0, 0], ["Mo", "8d", 0, 0, 0.5], ["O", "4a", 0, 0.25, 0.125], ["O", "8e", 0, 0.25, 0.4129], ["O", "16f", 0.2102, 0.0337, 0.6334]], "relaxed_in": "r²SCAN+U (U = 2.7 eV on Mo)", "starting_structure": "a measured one from the Crystallography Open Database"}, "ground_state": {"method": "r²SCAN+U", "program": "dft", "energy_above_hull_meV_per_atom": 0, "magnetic_order": "ferromagnetic"}, "notes_on_the_results": {"notes": ["The pair is Mo–Y (3.64 Å), whose exchange takes 2.08 eV.", "The mean distance to the atoms that were nearest to each site goes from 2.03 to 2.22 Å with Y on Mo's site (6 O) and from 2.37 to 2.20 Å with Mo on Y's site (6 O). The only distance that shortens by 0.4 Å or more, to under 3.6 Å, is O–O, from 4.12 to 3.58 Å.", "The exchanged atoms' moments: Mo +1.8 μB, against +1.1 on its own site. Each is counted in a sphere whose size follows the atom's shortest bond, so part of a change can come from that. The crystal's gap in r²SCAN+U is 0.87 eV, and the swap leaves no level deep in it, and no free electrons or holes.", "With a U, electrons can settle in several states. Those beside the swap weren't fully searched, and no start moved an electron between atoms, so a lower state may have been missed.", "A learned potential (PET-OMat) gave DFT its first guess, and found no other low minimum by pushing the atoms around this pair, leaving aside any in which it goes back.", "The remaining notes are on the crystal's structure and ground state.", "The crystal's relaxation began in space group Fd-3m with 22 atoms in the primitive cell, and didn't keep that symmetry.", "The gap depends on the magnetic order: on the k-points of the final runs in r²SCAN+U, an order with opposed spins at +9.6 meV per Mo has a gap about 0.3 eV wider than the given order's."]}, "run_times": {"this_property": ["The learned potential PET-OMat, relaxations of a supercell with an antisite pair (88 atoms, 1 defect position): 1.8 min on 16 vCPUs (AMD EPYC).", "r²SCAN+U relaxation in a fixed cell, 2 runs (88 atoms, 16 k-points, spin-polarised): 5.1 min (6 steps) and 11 min (11 steps) on 16 vCPUs (AMD EPYC).", "r²SCAN+U single point, 3 runs (spin-polarised): from 13 s (22 atoms, 144 k-points) to 4.2 min (88 atoms, 36 k-points) on 16 vCPUs (AMD EPYC), summing to 7.5 min.", "r²SCAN+U single point (22 atoms, 4×4×4 k-mesh, spin-polarised): 20 s on 4 vCPUs (AMD EPYC).", "Together these used 6.8 vCPU-hours.", "Its runs, timed or not, include those on the perfect crystal."]}}